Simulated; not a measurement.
{"formula": "Ti6Mo2Zn", "space_group": "C2/m", "property": "surface energy and work function", "of": {"face": "(0 1 0)", "termination": "Ti6Mo2Zn, with Ti6Mo2Zn at 2.22 Å beneath it as cut"}, "method": {"name": "r²SCAN on a slab", "program": "dft", "known_error": "In our r²SCAN tests on four faces of Fe and Ni, work functions were 0.25 to 1.0 eV too low, and Fe's mean surface energy matched measurement; other magnets' are untested."}, "notes": ["The slab was started in the crystal's magnetic order, and no other was tried at the face.", "The surface stress is rough: in our test on one face of a metal, it went from 0.8 to 1.9 N/m with the mesh and the thickness.", "The moments are sizes, for each element's outermost atoms, however deep those lie. Each is within a sphere whose radius is about 0.4 of its atom's shortest bond, so a change in that bond at the face changes the value by that alone.", "The cut breaks 21.1 Ti–Ti (2.74 to 3.14 Å), 18.1 Ti–Mo (2.66 to 3.21 Å), 12.1 Ti–Zn (2.80 to 3.26 Å) and 3.0 Mo–Mo (3.29 Å) bonds per nm², for the two new faces together.", "The slab is bare and stoichiometric. A learned potential (PET-OMat) chose its cut and starting positions, from which r²SCAN relaxed it. A reconstruction may have been missed, and no other thickness was tried.", "The remaining notes are on the crystal's structure and ground state.", "r²SCAN can give a metal moments that are too large, or that the real one lacks, and can choose the wrong order."], "structure": {"cell": {"a": 9.77, "b": 4.431, "c": 8.342, "beta": 125.5}, "sites": [["Ti", "4i", 0.0149, 0, 0.34], ["Ti", "4i", 0.3262, 0, 0.1148], ["Ti", "4i", 0.3236, 0, 0.7611], ["Mo", "4i", 0.3451, 0, 0.4505], ["Zn", "2a", 0, 0, 0]], "relaxed_in": "r²SCAN", "starting_structure": "a calculated one from the Alexandria database", "slab": {"atoms": 45, "thickness_A": 11.1, "surface_cell": {"a": 8.34, "b": 8.39, "gamma": 71.5}}}, "values": {"surface_energy_J_per_m2": 2.03, "work_function_eV": 4.06, "tensile_surface_stress_averaged_over_directions_N_per_m": 1.6, "outer_atoms_move_out_from_slab_middle_A": {"Mo": -0.12, "Ti": {"least": -0.13, "greatest": 0.1}, "Zn": -0.23}, "moment_within_spheres_of_topmost_atoms_μB": {"Ti": {"least": 0.67, "greatest": 1.01}}, "their_moment_within_spheres_in_the_crystal_μB": {"Ti": {"least": 0.08, "greatest": 0.87}}}, "ground_state": {"method": "r²SCAN", "program": "dft", "energy_above_hull_meV_per_atom": 27, "magnetic_order": "ferromagnetic"}, "run_times": {"this_property": ["The learned potential PET-OMat, first guess at the structure, which DFT may not use (9 atoms): 9 s on 4 vCPUs (Intel Xeon).", "The learned potential PET-OMat, screening and relaxations of candidate slabs, 3 runs (at most 96 atoms): from 24 s (1 face) to 2.9 min (19 faces) on 16 vCPUs, summing to 4.0 min.", "r²SCAN relaxation in a fixed cell, 4 runs (spin-polarised, cell with vacuum): from 46 s (18 atoms, 81 k-points, 5 steps) to 7.1 min (45 atoms, 27 k-points, 7 steps) on 16 vCPUs, summing to 11 min.", "r²SCAN single point, 8 runs (spin-polarised): from 60 s (18 atoms, 169 k-points, cell with vacuum) to 4.9 min (45 atoms, 52 k-points, cell with vacuum) on 16 vCPUs, summing to 21 min.", "Together these used 9.7 vCPU-hours.", "These runs were for 4 cuts of its faces together."]}}